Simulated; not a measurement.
{"series": "Knocking atoms off hydroxylated monoclinic HfO₂(-111), with 2.3 terminal OH and 2.3 bridging OH per nm², then modified (added HF: 8 in the cell, or 6.1 per nm²), along the normal", "what_changes": "the kicked atoms", "about": "These values are gathered from the members' own records, and the series may have further members that aren't given here. A pair of members is compared in the methods that have both. The methods disagree on it if two put it in opposite orders, each by more than any stated margin, and it's otherwise too close to tell if one is within that margin. Signs are counted likewise. A percentage is null where the mean size is within the margin. Agreement between methods doesn't show that they're right.", "quantities": [{"quantity": "the least kick that takes it off, in eV", "methods_and_checks": ["Molecular dynamics in r²SCAN in VASP, on few k-points, with each threshold found to within 3%. Where surfaces are compared, each has one site, chosen for its few bonds to the host, and beside a foreign atom if any is. It needn't be the easiest site. A group's atoms all get the same velocity, and the threshold for a recoil of just one of them could be quite different. A sample was searched again in other functionals. Three thresholds in r²SCAN were checked against electron-beam damage. A threshold's largest part is the energy to free an atom, which was checked by 24 elements' cohesive energies, without zero-point or spin–orbit terms. In r²SCAN those are a mean of 0.36 eV (6%) off, and the differences between elements 0.51 eV (25%), of which 94% have the right sign. The three thresholds meet the marks that were set beforehand, and those differences miss theirs, of 20%. Neither check has a surface of this sort, so it's unchecked."], "members": [{"member": "Hf(OH₂) from atom 116, with 6 bonds to F and O", "note": "HfFO(OH)(OH₂) leaves. Its own record lists doubts.", "r²SCAN": 23.2}, {"member": "H₂O from atom 63, with 0 bonds to the rest", "note": "Its own record lists doubts.", "r²SCAN": 0.861}]}, {"quantity": "the frozen removal energy, in eV", "methods_and_checks": ["In VASP, on few k-points. The energy to take the kicked atoms far away with every atom frozen, theirs and the slab's, as single points on the r²SCAN structure. The slab and the free atoms are each neutral, and each the lowest that a few starting spins led to. The other methods start from r²SCAN's electronic states, and only rVV10 has long-range dispersion. Nothing relaxes, so it's more than a desorption energy. It can't be measured."], "members": [{"member": "Hf(OH₂) from atom 116, with 6 bonds to F and O", "note": "Its own record lists doubts.", "r²SCAN": 25.85, "r²SCAN+rVV10": 26.31, "PBEsol": 25.69, "RPBE": 22.97, "HSE06": 25.77}, {"member": "H₂O from atom 63, with 0 bonds to the rest", "note": "Its own record lists doubts.", "r²SCAN": 0.91, "r²SCAN+rVV10": 1.01, "PBEsol": 0.96, "RPBE": 0.57, "HSE06": 0.83}], "agreement": {"margin": 0.1, "all methods": {"on_each_member's_sign": {"agree": 2, "disagree": 0}, "on_each_pair's_order": {"agree": 1, "disagree": 0}}, "r²SCAN+rVV10 against r²SCAN": {"on_each_member's_sign": {"agree": 2, "disagree": 0}, "on_each_pair's_order": {"agree": 1, "disagree": 0}, "mean_difference": 0.28, "mean_absolute_difference_as_percent_of_the_mean_size": 2.1, "mean_absolute_difference_in_changes_between_members_as_percent_of_their_mean_size": 1.4}, "PBEsol against r²SCAN": {"on_each_member's_sign": {"agree": 2, "disagree": 0}, "on_each_pair's_order": {"agree": 1, "disagree": 0}, "mean_difference": -0.055, "mean_absolute_difference_as_percent_of_the_mean_size": 0.8, "mean_absolute_difference_in_changes_between_members_as_percent_of_their_mean_size": 0.8}, "RPBE against r²SCAN": {"on_each_member's_sign": {"agree": 2, "disagree": 0}, "on_each_pair's_order": {"agree": 1, "disagree": 0}, "mean_difference": -1.61, "mean_absolute_difference_as_percent_of_the_mean_size": 12.0, "mean_absolute_difference_in_changes_between_members_as_percent_of_their_mean_size": 10.2}, "HSE06 against r²SCAN": {"on_each_member's_sign": {"agree": 2, "disagree": 0}, "on_each_pair's_order": {"agree": 1, "disagree": 0}, "mean_difference": -0.08, "mean_absolute_difference_as_percent_of_the_mean_size": 0.6, "mean_absolute_difference_in_changes_between_members_as_percent_of_their_mean_size": 0.0}}}]}